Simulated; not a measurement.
{"formula": "Al3AsTe3", "space_group": "Cm", "property": "relaxed structure and formation energy", "method": {"name": "r²SCAN+rVV10", "program": "dft", "known_error": "On compounds with a large volume per atom in our tests, it missed measured formation enthalpies by 0.06 eV per atom and volumes by 1.7% on average. Its competing phases and elements may have used any of our builds. Put on one zero, their energies agreed within 0.13 meV per atom in nine of ten, but about one magnetic run in fifty ended in another state."}, "notes": ["A learned potential took the relaxation's first steps, and DFT finished it. No distortion of lower symmetry was looked for, except any that an order of spins or orbitals brings, so the crystal may be unstable against one.", "The values with spin–orbit coupling rest on a further run, with no atom moved. All the others leave it out.", "The hull is built from a list of measured and predicted phases of these elements, in the same method. Most of those were relaxed by a learned potential and then loosely by DFT, which in a few left the potential's cell as it was.", "A label such as Al1 counts that element's sites, in the structure's order.", "The formation energy is relative to fcc Al, grey As and trigonal Te.", "Without spin–orbit coupling, a narrow gap in r²SCAN+rVV10 of a compound of Sb, Te, Hg or Tl can be too wide as well as too narrow."], "values": {"formation_energy_eV_per_atom": -0.526, "energy_above_hull_meV_per_atom": 23, "cohesive_energy_eV_per_atom": 3.64, "band_gap_eV": 0.85, "gap_is_direct": false, "least_direct_gap_eV": 0.95, "density_g_per_cm3": 4.46, "volume_Å3_per_atom": 28.66, "magnetic_order": "none", "formation_energy_with_spin_orbit_eV_per_atom": -0.519, "band_gap_with_spin_orbit_eV": 0.8, "least_direct_gap_with_spin_orbit_eV": 0.92, "dimensions_of_bonding": 3, "is_polar": true, "nearest_neighbours_Å": {"Al–As": 2.47, "Al–Te": 2.53}, "neighbours": {"Al1": "2 As at 2.50 Å and 2 Te at 2.55 and 2.71 Å [AlAs₂Te₂ tetrahedron, angles 104 to 115°]", "Al2 and Al3": "1 As at 2.47 to 2.49 Å and 3 Te at 2.53 to 2.66 Å [AlAsTe₃ tetrahedron, angles 101 to 117°]", "As": "4 Al (1 at 2.47, 1 at 2.49 and 2 at 2.50 Å)", "Te1": "2 Al at 2.53 and 2.55 Å (102° apart)", "Te2 and Te3": "3 Al at 2.63 to 2.71 Å"}, "shortest_distances_of_other_pairs_Å": {"Al–Al": 3.94}, "lowest_mixture_of_other_formulas": [{"formula": "Al2Te3", "space_group": "P2_1/c", "share_of_atoms": 0.714, "formation_energy_eV_per_atom": -0.526, "structure_is_from": "the Materials Project"}, {"formula": "AlAs", "space_group": "F-43m", "share_of_atoms": 0.286, "formation_energy_eV_per_atom": -0.608, "structure_is_from": "the Materials Project"}], "energy_above_that_mixture_meV_per_atom": 23}, "structure": {"cell": {"a": 13.712, "b": 4.106, "c": 7.215, "beta": 99.01}, "sites": [["Al", "2a", 0, 0, 0], ["Al", "2a", 0.2459, 0, 0.7811], ["Al", "2a", 0.4973, 0, 0.5325], ["As", "2a", 0.4299, 0, 0.8302], ["Te", "2a", 0.1869, 0, 0.0964], ["Te", "2a", 0.6904, 0, 0.554], ["Te", "2a", 0.9228, 0, 0.3243]], "relaxed_in": "r²SCAN+rVV10", "before_relaxation": {"source": "a guess, made by putting other elements into a known structure and scaling its cell", "space_group": "Cm", "cell": {"a": 13.768, "b": 4.126, "c": 7.228, "beta": 98.97}, "sites": [["Al", "2a", 0, 0, 0], ["Al", "2a", 0.246, 0, 0.7798], ["Al", "2a", 0.4988, 0, 0.5335], ["As", "2a", 0.4303, 0, 0.8312], ["Te", "2a", 0.1878, 0, 0.0984], ["Te", "2a", 0.6921, 0, 0.5506], ["Te", "2a", 0.923, 0, 0.325]]}}, "notes_on_the_results": {"notes": ["Through its 2 As and 2 Te, Al1 shares corners with 9 Al (Al–Te/As–Al 102 to 112°). Through its 1 As and 3 Te, Al2 shares corners with 8 Al (Al–Te/As–Al 101 to 113°). Through its 1 As and 3 Te, Al3 shares corners with 9 Al (Al–As/Te–Al 101 to 113°).", "Another structure of this formula, one built by analogy in space group Pmn2_1, lies 7 meV per atom below the crystal. That structure has a formation energy of −0.533 eV per atom and 28.9 Å³ per atom, and is listed with 14 atoms in its primitive cell. On its own mesh of k-points, that structure's gap is 0.8 eV in r²SCAN+rVV10 (a full calculation, which looks between those k-points, may find it up to 1 eV narrower, or closed).", "No moments survive from a start with parallel spins.", "The band gap is indirect, from a point near k = (0.76, 0, −0.1) to the zone-boundary point k = (0.5, 0.5, −0.5). The least direct gap lies at the zone-boundary point k = (1, 0, 0). Here k is in the reciprocal axes of the conventional cell."]}, "run_times": {"relaxation_and_ground_state": ["The learned potential PET-MAD, first guess at the structure, which DFT may not use (7 atoms): 15 s on 4 vCPUs (AMD EPYC).", "r²SCAN+rVV10 single point, 3 runs (7 atoms): from 9 s (72 k-points) to 21 s (48 k-points, spin-polarised) on 4 vCPUs (AMD EPYC), summing to 48 s.", "r²SCAN+rVV10 relaxation (7 atoms, 96 k-points, 6 steps): 10 s on 16 vCPUs (AMD EPYC).", "r²SCAN+rVV10 single point with band energies (7 atoms, 128 k-points, bands at 193 k-points): 14 s on 16 vCPUs (AMD EPYC).", "r²SCAN+rVV10 single point with band energies (7 atoms, 128 k-points, bands at 43 k-points): 18 s on 4 vCPUs (AMD EPYC).", "r²SCAN+rVV10+SOC single point with band energies (7 atoms, 72 k-points, bands at 10 k-points): 12 s on 16 vCPUs (AMD EPYC).", "Together these used 15 vCPU-minutes."]}}